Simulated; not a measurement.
{"formula": "NaAuSe2", "space_group": "P2_1/c", "property": "elastic stiffness", "method": {"name": "r²SCAN, from the stresses under strains of about 1% with the atoms relaxed, at 0 K", "program": "dft", "known_error": "In our tests of r²SCAN on semiconductors and insulators without moments, the bulk modulus was typically 6% from the measured one (167 crystals), and the shear modulus 4%, mostly too high (57)."}, "notes": ["The constants are the independent ones, in Voigt's notation, with x along a and y in the plane of a and b.", "The first three moduli are a polycrystal's, as Hill's means of Reuss's and Voigt's bounds, and they give the sound speeds and the Debye temperature. The hydrostatic bulk modulus is a single crystal's, in the limit of zero pressure. The minimum conductivity is Cahill's estimate of what vibrations alone would carry in the same solid fully disordered, at high temperature, and isn't the crystal's.", "An elastically stable crystal can still have unstable vibrations.", "The values leave out spin–orbit coupling.", "The remaining notes are on the crystal's structure and ground state.", "The gap in r²SCAN is typically 20 to 30% too narrow, by our tests."], "caution": "The crystal's structure or ground state is in some doubt; see the notes after the results.", "values": {"bulk_modulus_GPa": 29.1, "shear_modulus_GPa": 14.1, "young_modulus_GPa": 36.4, "poisson_ratio": 0.29, "elastically_stable": true, "elastic_constants_GPa": {"C11": 46.9, "C12": 21.4, "C13": 26.6, "C22": 36.0, "C23": 20.2, "C33": 50.4, "C44": 17.1, "C55": 20.7, "C66": 19.2, "C15": -9.0, "C25": 3.5, "C35": -10.4, "C46": 3.2}, "density_g_per_cm3": 6.46, "hydrostatic_bulk_modulus_GPa": 28.3, "bulk_modulus_bounds_GPa": [28.3, 30.0], "shear_modulus_bounds_GPa": [12.4, 15.7], "universal_anisotropy_index": 1.4, "bulk_over_shear_modulus": 2.07, "young_moduli_along_x_y_z_GPa": [26.2, 20.1, 29.4], "linear_compressibilities_along_x_y_z_per_TPa": [9.85, 15.9, 9.58], "longitudinal_sound_speed_km_per_s": 2.72, "transverse_sound_speed_km_per_s": 1.48, "mean_sound_speed_km_per_s": 1.65, "debye_temperature_K": 169, "minimum_lattice_thermal_conductivity_W_per_m_K": 0.38}, "structure": {"cell": {"a": 7.006, "b": 8.467, "c": 6.78, "beta": 104.84}, "sites": [["Na", "4e", 0.23, 0.1317, 0.012], ["Au", "4e", 0.2831, 0.6311, 0.9937], ["Se", "4e", 0.0855, 0.6695, 0.253], ["Se", "4e", 0.4811, 0.0765, 0.7138]], "relaxed_in": "r²SCAN", "starting_structure": "a measured one from the Crystallography Open Database"}, "ground_state": {"method": "r²SCAN", "program": "dft", "energy_above_hull_meV_per_atom": 0, "magnetic_order": "none"}, "notes_on_the_results": {"notes": ["The remaining notes are on the crystal's structure and ground state.", "Learned potentials relaxed some other structures of this formula and put them higher, and DFT didn't calculate them, so one may still be lower."]}, "run_times": {"this_property": ["r²SCAN relaxation in a fixed cell for the elastic constants, 9 runs (16 atoms, 48 k-points): from 10 s (1 step) to 28 s (5 steps) on 16 vCPUs (AMD EPYC), summing to 3.1 min."]}}